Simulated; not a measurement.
{"formula": "Nb3Se5Cl7", "space_group": "P2_1/m", "property": "relaxed structure and ground state", "method": {"name": "PBE0", "program": "dft", "in_general": "The crystal is relaxed with density functional theory in a plane-wave PAW code, using PBE0, a hybrid functional with a quarter of exact exchange, with spin. DFT starts from a learned potential's guess (PET-MAD or PET-OMat) where that lies near the starting structure, and from the starting structure too where the guess goes far. A few collinear magnetic orders are tried wherever a moment survives, and the relaxation keeps the starting symmetry unless such an order lowers it. All this is at 0 K, for perfectly ordered crystals, without zero-point energy, spin–orbit coupling, a Hubbard U or long-range dispersion forces. Here r²SCAN relaxes each crystal first and searches its magnetic orders. PBE0 then relaxes it again on a coarser k-mesh, and its energy is corrected to the usual mesh by the change that r²SCAN shows between the two. In HSE06, where we tested it, that leaves an error of about 2 meV per atom in an insulator, and up to 20 in a metal. Where both functionals give a crystal no moments and a gap of over 0.15 eV, and r²SCAN shows that the coarser mesh displaces its structure, that is corrected in the same way.", "caveats": ["Here k is in the reciprocal axes of the conventional cell. PBE0 is meant for wide gaps. In our tests, those that it put under 5 eV were 0.5 eV too wide on average, though ZnO's and AgCl's were a little too narrow."]}, "caution": "Some of these results are doubtful; see the notes after them.", "values": {"volume_Å3_per_atom": 31.16, "density_g_per_cm3": 3.27, "formation_energy_eV_per_atom": -1.152, "band_gap_eV": 2.99, "least_direct_gap_eV": 2.99, "magnetic_order": "none"}, "structure": {"cell": {"a": 9.091, "b": 12.557, "c": 8.505, "beta": 105.7}, "sites": [["Nb", "2e", 0.1095, 0.25, 0.0817], ["Nb", "4f", 0.4715, 0.1088, 0.4437], ["Se", "2e", 0.0603, 0.25, 0.8073], ["Se", "4f", 0.2566, 0.5318, 0.4277], ["Se", "4f", 0.378, 0.0278, 0.683], ["Cl", "2e", 0.2553, 0.25, 0.4236], ["Cl", "2e", 0.5717, 0.25, 0.6689], ["Cl", "2e", 0.6128, 0.25, 0.325], ["Cl", "4f", 0.0429, 0.6163, 0.8634], ["Cl", "4f", 0.3237, 0.1156, 0.1317]], "relaxed_in": "PBE0", "starting_structure": "a measured one from the Crystallography Open Database", "before_relaxation": {"space_group": "P2_1/m", "cell": {"a": 7.599, "b": 12.675, "c": 8.051, "beta": 106.27}, "sites": [["Nb", "2e", 0.0939, 0.25, 0.0223], ["Nb", "4f", 0.4767, 0.11, 0.4392], ["Se", "2e", 0.0697, 0.25, 0.7369], ["Se", "4f", 0.213, 0.5303, 0.3756], ["Se", "4f", 0.315, 0.0265, 0.657], ["Cl", "2e", 0.2108, 0.25, 0.375], ["Cl", "2e", 0.5545, 0.25, 0.6819], ["Cl", "2e", 0.6762, 0.25, 0.3532], ["Cl", "4f", 0.1094, 0.6164, 0.9596], ["Cl", "4f", 0.354, 0.1182, 0.0983]]}}, "measured": ["Measured at an unlisted temperature: a = 7.599 Å, b = 12.675 Å, c = 8.051 Å and β = 106.27° (Rijnsdorp and Jellinek, Journal of Solid State Chemistry 28, 149, 1979; COD 1525157). The relaxed volume is 25.6% larger. In the measured cell, the relaxed fractional coordinates put the farthest atom 0.80 Å from its measured place."], "notes_on_the_results": {"notes": ["Relaxed Nb₃Se₅Cl₇: space group P2_1/m, 30 atoms in the primitive cell, 31.16 Å³ per atom, 3.27 g/cm³", "Neighbours: Nb1 has 1 Se at 2.25 Å and 5 Cl (2 at 2.30, 2 at 2.52 and 1 at 2.85 Å) [NbSeCl₅ octahedron, uneven bonds, angles 73 to 104°]. Nb2 has 4 Cl at 2.55 to 2.63 Å, 4 Se (2 at 2.60 and 2 at 2.61 Å) and 1 Nb at 2.90 Å. Se1 has 1 Nb at 2.25 Å. Se2 and Se3 have 1 Se at 2.28 Å and 2 Nb at 2.60 to 2.61 Å. Cl1 has 3 Nb (2 at 2.62 and 1 at 2.85 Å). Cl2, Cl3 and Cl5 have 2 Nb at 2.52 to 2.63 Å (86 to 111° apart). Cl4 has 1 Nb at 2.30 Å.", "The strongest bonds, judged by their lengths, form chains, and the shortest contact between those is Cl–Cl at 3.94 Å.", "Formation energy: −1.152 eV per atom, from bcc Nb (space group Im-3m), trigonal Se (space group P3_121) and Cl₂ molecules.", "Magnetism: no moments.", "r²SCAN had relaxed the crystal to 27.01 Å³ per atom.", "Band gap (PBE0): 2.99 eV, direct, at the zone-boundary point k = (0.5, 0, −0.5). The conduction bands are as low at Γ, to within 0.01 eV. On this structure r²SCAN's gap is 1.50 eV, and direct. Here k is in the reciprocal axes of the conventional cell. PBE0 is meant for wide gaps. In our tests, those that it put under 5 eV were 0.5 eV too wide on average, though ZnO's and AgCl's were a little too narrow."], "on_the_method": {"caveats": ["Its layers, chains or molecules are all but unbound in this functional, so its volume probably depends on where the relaxation stopped."]}}, "run_times": {"this_calculation": ["r²SCAN single point, 2 runs (30 atoms): 11 s (12 k-points, spin-polarised) and 19 s (64 k-points) on 16 vCPUs (AMD EPYC).", "r²SCAN single point (30 atoms, 8 k-points): 18 s on 4 vCPUs (AMD EPYC).", "r²SCAN relaxation, 2 runs (30 atoms): 45 s (48 k-points, 2 steps) and 1.8 min (12 k-points, 10 steps) on 16 vCPUs (Intel Xeon).", "PBE0 relaxation, 2 runs (30 atoms, 8 k-points): 64 s (2 steps) and 3.7 min (13 steps) on 32 vCPUs (AMD EPYC).", "r²SCAN single point with band energies, 2 runs (30 atoms, 12 k-points): 17 s (bands at 37 k-points) and 27 s (bands at 54 k-points) on 16 vCPUs (AMD EPYC).", "PBE0 single point with band energies (30 atoms, 6 k-points, bands at 2 k-points): 29 s on 32 vCPUs (AMD EPYC).", "Together these used 3.8 vCPU-hours."]}}